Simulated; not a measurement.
{"formula": "BiGa2BO6", "space_group": "C2/c", "property": "Bader charges", "method": {"name": "r²SCAN, with Bader's analysis of the density", "program": "our DFT code", "known_error": "In our tests on over 100 crystals, our DFT code's and VASP's mean charges of an element differed by 0.01 e in the median, and by about 0.3 e at most, in perchlorates, where our DFT code's match a calculation with all the electrons."}, "notes": ["Sites are numbered by element in the order of the structure's list, and are given only where an element's atoms differ by 0.05 e or more.", "A Bader charge is not an oxidation state: in a salt it's usually smaller, and in an alloy it also counts how the atoms share the space.", "Our own script averages the atoms' charges, and gives any maximum of the density on a bond between two like atoms of a non-metal or metalloid to those atoms.", "The values leave out spin–orbit coupling.", "The remaining notes are on the crystal's structure and ground state.", "With spin–orbit coupling a gap in r²SCAN is usually too narrow, so it needn't be nearer the real one than the gap without."], "structure": {"cell": {"a": 10.525, "b": 8.685, "c": 6.043, "beta": 118.98}, "sites": [["Bi", "4e", 0, 0.1874, 0.25], ["Ga", "8f", 0.2026, 0.4325, 0.1399], ["B", "4e", 0, 0.8187, 0.25], ["O", "8f", 0.0853, 0.2694, 0.9799], ["O", "8f", 0.0987, 0.0841, 0.6978], ["O", "8f", 0.1662, 0.4106, 0.4136]], "relaxed_in": "r²SCAN", "starting_structure": "a calculated one from the Alexandria database"}, "values": {"mean_charges_e": {"Bi": 2.07, "Ga": 1.96, "B": 2.45, "O": -1.41}, "charges_of_unlike_sites_e": {"O1": -1.47, "O2": -1.44, "O3": -1.31}, "mean_basin_volumes_Å3": {"Bi": 16.9, "Ga": 9.2, "B": 1.1, "O": 14.0}}, "ground_state": {"method": "r²SCAN", "program": "our DFT code", "energy_above_hull_meV_per_atom": 83, "magnetic_order": "none"}, "notes_on_the_results": {"notes": ["The remaining notes are on the crystal's structure and ground state.", "Without spin–orbit coupling, a wide gap in r²SCAN of an oxide of Bi is typically within about 10% of the measured edge of absorption."]}, "run_times": {"this_property": ["Our DFT code, r²SCAN single point with Bader charges (20 atoms, 150 k-points): 21 s on 16 vCPUs (AMD EPYC)."]}}